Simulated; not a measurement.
{"formula": "TlCu2TaS4", "space_group": "Ama2", "property": "infrared spectrum", "method": {"name": "r²SCAN, from the harmonic vibrations at Γ and the Born charges", "program": "dft", "known_error": "In our tests of r²SCAN on 200 measured infrared and Raman lines of 41 crystals, half of the frequencies were within 1.6% and nine in ten within 7%, soft ones worst, but no intensity was compared with a measurement."}, "notes": ["By symmetry, the optical modes are 9A2, seen in Raman spectra alone; and 13A1 + 9B1 + 14B2, seen in both Raman and infrared spectra.", "Only a few kinds of bond are examined in naming a mode's motion, so it may also stretch others.", "The lines are at their harmonic, transverse frequencies, and a negative one is imaginary. Stability away from Γ wasn't calculated. Intensities are areas, averaged over directions and for a mole of the formula as it's written. A relative one has the largest as 100, and is null where symmetry forbids the line. Brackets give the direction of the field that is absorbed. Only the main shares of the kinetic energy are given.", "The values leave out spin–orbit coupling.", "The remaining notes are on the crystal's structure and ground state.", "r²SCAN puts Cu's and Ag's filled d levels too high, so such a compound's gap is typically 0.6 to 1.1 eV too narrow, and can close.", "With spin–orbit coupling a gap in r²SCAN is usually too narrow, so it needn't be nearer the real one than the gap without."], "caution": "Some of these results are doubtful; see the notes after them.", "values": {"infrared_active_lines": 36, "strongest_line_cm-1": 416, "its_intensity_km_per_mol": 229, "total_intensity_km_per_mol": 996, "highest_polar_longitudinal_frequency_cm-1": 435, "lines": [{"frequency_cm-1": -19, "symmetry": "B1 (∥ a)", "relative_intensity": 18, "raman_active": true, "kinetic_energy": "Tl 60%, S 21%"}, {"frequency_cm-1": -7, "symmetry": "A2", "relative_intensity": null, "raman_active": true, "kinetic_energy": "Tl 93%"}, {"frequency_cm-1": 22, "symmetry": "B2 (∥ b)", "relative_intensity": 0, "raman_active": true, "kinetic_energy": "Tl 100%"}, {"frequency_cm-1": 23, "symmetry": "A1 (∥ c)", "relative_intensity": 12, "raman_active": true, "kinetic_energy": "Tl 68%"}, {"frequency_cm-1": 31, "symmetry": "A1 (∥ c)", "relative_intensity": 0, "raman_active": true, "kinetic_energy": "Tl 99%"}, {"frequency_cm-1": 37, "symmetry": "B2 (∥ b)", "relative_intensity": 14, "raman_active": true, "kinetic_energy": "Tl 64%"}, {"frequency_cm-1": 46, "symmetry": "B1 (∥ a)", "relative_intensity": 0, "raman_active": true, "kinetic_energy": "Cu 51%, S 42%"}, {"frequency_cm-1": 49, "symmetry": "A2", "relative_intensity": null, "raman_active": true, "kinetic_energy": "S 52%, Ta 24%, Cu 18%"}, {"frequency_cm-1": 54, "symmetry": "B2 (∥ b)", "relative_intensity": 1, "raman_active": true, "kinetic_energy": "Ta 50%, S 27%, Cu 18%"}, {"frequency_cm-1": 77, "symmetry": "A1 (∥ c)", "relative_intensity": 0, "raman_active": true, "kinetic_energy": "Cu 62%, S 22%, Ta 16%"}, {"frequency_cm-1": 84, "symmetry": "A2", "relative_intensity": null, "raman_active": true, "kinetic_energy": "Cu 69%, S 17%"}, {"frequency_cm-1": 89, "symmetry": "A2", "relative_intensity": null, "raman_active": true, "kinetic_energy": "Cu 55%, S 43%"}, {"frequency_cm-1": 89, "symmetry": "B2 (∥ b)", "relative_intensity": 0, "raman_active": true, "kinetic_energy": "Cu 80%, S 17%"}, {"frequency_cm-1": 90, "symmetry": "B1 (∥ a)", "relative_intensity": 0, "raman_active": true, "kinetic_energy": "Cu 67%, S 25%"}, {"frequency_cm-1": 97, "symmetry": "A1 (∥ c)", "relative_intensity": 1, "raman_active": true, "kinetic_energy": "Cu 42%, Ta 37%, S 21%"}, {"frequency_cm-1": 114, "symmetry": "B1 (∥ a)", "relative_intensity": 1, "raman_active": true, "kinetic_energy": "S 66%, Cu 17%, Ta 16%"}, {"frequency_cm-1": 120, "symmetry": "B2 (∥ b)", "relative_intensity": 0, "raman_active": true, "kinetic_energy": "Cu 64%, Ta 28%"}, {"frequency_cm-1": 123, "symmetry": "A1 (∥ c)", "relative_intensity": 0, "raman_active": true, "kinetic_energy": "Cu 52%, Ta 41%"}, {"frequency_cm-1": 124, "symmetry": "A2", "relative_intensity": null, "raman_active": true, "kinetic_energy": "Ta 42%, S 37%, Cu 20%"}, {"frequency_cm-1": 161, "symmetry": "B1 (∥ a)", "relative_intensity": 0, "raman_active": true, "kinetic_energy": "Cu 58%, S 25%, Ta 17%"}, {"frequency_cm-1": 175, "symmetry": "B2 (∥ b)", "relative_intensity": 0, "raman_active": true, "kinetic_energy": "Cu 73%, S 15%"}, {"frequency_cm-1": 183, "symmetry": "A1 (∥ c)", "relative_intensity": 0, "raman_active": true, "kinetic_energy": "Cu 66%, Ta 20%"}, {"frequency_cm-1": 184, "symmetry": "B2 (∥ b)", "relative_intensity": 0, "raman_active": true, "kinetic_energy": "Cu 70%, Ta 18%"}, {"frequency_cm-1": 192, "symmetry": "B1 (∥ a)", "relative_intensity": 5, "raman_active": true, "kinetic_energy": "S 62%, Cu 38%", "motion": "stretches Cu–S"}, {"frequency_cm-1": 193, "symmetry": "A2", "relative_intensity": null, "raman_active": true, "kinetic_energy": "S 83%, Cu 17%", "motion": "stretches Cu–S"}, {"frequency_cm-1": 209, "symmetry": "A1 (∥ c)", "relative_intensity": 4, "raman_active": true, "kinetic_energy": "S 81%", "motion": "stretches Cu–S"}, {"frequency_cm-1": 210, "symmetry": "B2 (∥ b)", "relative_intensity": 0, "raman_active": true, "kinetic_energy": "S 74%, Cu 18%", "motion": "stretches Cu–S"}, {"frequency_cm-1": 217, "symmetry": "B2 (∥ b)", "relative_intensity": 4, "raman_active": true, "kinetic_energy": "S 80%, Cu 19%", "motion": "stretches Cu–S"}, {"frequency_cm-1": 221, "symmetry": "A1 (∥ c)", "relative_intensity": 7, "raman_active": true, "kinetic_energy": "S 88%", "motion": "stretches Cu–S"}, {"frequency_cm-1": 235, "symmetry": "B1 (∥ a)", "relative_intensity": 1, "raman_active": true, "kinetic_energy": "S 80%, Cu 20%", "motion": "stretches Cu–S"}, {"frequency_cm-1": 243, "symmetry": "A2", "relative_intensity": null, "raman_active": true, "kinetic_energy": "S 83%, Cu 16%", "motion": "stretches Cu–S"}, {"frequency_cm-1": 255, "symmetry": "A1 (∥ c)", "relative_intensity": 11, "raman_active": true, "kinetic_energy": "S 79%, Cu 18%", "motion": "stretches Cu–S"}, {"frequency_cm-1": 257, "symmetry": "B1 (∥ a)", "relative_intensity": 7, "raman_active": true, "kinetic_energy": "S 78%, Cu 21%", "motion": "stretches Cu–S"}, {"frequency_cm-1": 264, "symmetry": "B2 (∥ b)", "relative_intensity": 0, "raman_active": true, "kinetic_energy": "S 86%", "motion": "stretches Cu–S"}, {"frequency_cm-1": 270, "symmetry": "B2 (∥ b)", "relative_intensity": 0, "raman_active": true, "kinetic_energy": "S 90%", "motion": "stretches Cu–S"}, {"frequency_cm-1": 282, "symmetry": "A2", "relative_intensity": null, "raman_active": true, "kinetic_energy": "S 97%", "motion": "stretches Cu–S"}, {"frequency_cm-1": 282, "symmetry": "A1 (∥ c)", "relative_intensity": 0, "raman_active": true, "kinetic_energy": "S 99%", "motion": "stretches Cu–S"}, {"frequency_cm-1": 398, "symmetry": "A1 (∥ c)", "relative_intensity": 32, "raman_active": true, "kinetic_energy": "S 83%, Ta 15%", "motion": "stretches Ta–S"}, {"frequency_cm-1": 398, "symmetry": "B2 (∥ b)", "relative_intensity": 54, "raman_active": true, "kinetic_energy": "S 82%, Ta 16%", "motion": "stretches Ta–S"}, {"frequency_cm-1": 412, "symmetry": "B1 (∥ a)", "relative_intensity": 90, "raman_active": true, "kinetic_energy": "S 81%, Ta 18%", "motion": "stretches Ta–S"}, {"frequency_cm-1": 412, "symmetry": "A2", "relative_intensity": null, "raman_active": true, "kinetic_energy": "S 81%, Ta 18%", "motion": "stretches Ta–S"}, {"frequency_cm-1": 416, "symmetry": "A1 (∥ c)", "relative_intensity": 100, "raman_active": true, "kinetic_energy": "S 82%, Ta 17%", "motion": "stretches Ta–S"}, {"frequency_cm-1": 422, "symmetry": "B2 (∥ b)", "relative_intensity": 39, "raman_active": true, "kinetic_energy": "S 80%, Ta 18%", "motion": "stretches Ta–S"}, {"frequency_cm-1": 428, "symmetry": "B2 (∥ b)", "relative_intensity": 27, "raman_active": true, "kinetic_energy": "S 98%", "motion": "stretches Ta–S"}, {"frequency_cm-1": 432, "symmetry": "A1 (∥ c)", "relative_intensity": 6, "raman_active": true, "kinetic_energy": "S 96%", "motion": "stretches Ta–S"}]}, "structure": {"cell": {"a": 7.418, "b": 18.394, "c": 5.521}, "sites": [["Tl", "4b", 0.25, 0.1815, 0], ["Cu", "4a", 0, 0, 0.2265], ["Cu", "4b", 0.25, 0.394, 0.2084], ["Ta", "4b", 0.25, 0.3885, 0.7079], ["S", "4b", 0.25, 0.2909, 0.4539], ["S", "4b", 0.25, 0.493, 0.4715], ["S", "8c", 0, 0.106, 0.4525]], "relaxed_in": "r²SCAN", "starting_structure": "a measured one from the Crystallography Open Database"}, "ground_state": {"method": "r²SCAN", "program": "dft", "energy_above_hull_meV_per_atom": 0, "magnetic_order": "none"}, "notes_on_the_results": {"notes": ["The second strongest line, at 412 cm⁻¹, is 90% as strong as the strongest, so a small error could make them change places.", "The Born charges, as means over directions and each element's atoms, are 2.14 for Tl, 0.26 for Cu, 2.20 for Ta and −1.21 for S. A line's dipole needn't follow from the mean Born charges, since their principal values run from −0.13 to 0.49 for Cu, from 1.61 to 3.03 for Ta and from −3.23 to −0.37 for S.", "The lowest vibration at Γ, at 19i cm⁻¹, is too near zero to tell whether the crystal would distort."]}, "run_times": {"this_property": ["r²SCAN DFPT Γ-point phonons, permittivity and Born charges with their ground state (16 atoms, 48 k-points, further k-points of its own for the field's response): 6.7 min on 4 vCPUs (Intel Xeon 6975P-C).", "r²SCAN DFPT Γ-point phonons with their ground state (16 atoms, 162 k-points): 8 s on one H100 GPU.", "Together these used 27 vCPU-minutes and 8 s of an H100."]}}